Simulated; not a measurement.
{"formula": "K2CoTiS4", "space_group": "Fddd", "property": "relaxed structure and formation energy", "method": {"name": "r²SCAN+rVV10", "program": "dft"}, "notes": ["A learned potential took the relaxation's first steps, and DFT finished it. No distortion of lower symmetry was looked for, except any that an order of spins or orbitals brings, so the crystal may be unstable against one.", "The hull is built from a list of measured and predicted phases of these elements, in the same method. Most of those were relaxed by a learned potential and then loosely by DFT, which in a few left the potential's cell as it was.", "In our tests the cohesive energies of 22 transition metals missed by 0.4 eV per atom on average, and a compound carries its elements' errors in proportion.", "Our list of phases has no other structure of this formula, so none was compared.", "Its gap is called direct or indirect in the zone of the magnetic cell, which is twice as large as the crystal's primitive cell and folds its bands.", "Without a U, the gap in r²SCAN+rVV10 of a compound with moments on an open d shell can be several times too narrow.", "r²SCAN+rVV10 can choose the wrong magnetic order, or give one to a crystal that really has none."], "structure": {"origin_choice": 2, "cell": {"a": 5.558, "b": 12.815, "c": 22.848}, "sites": [["K", "16g", 0.125, 0.125, 0.4469], ["Co", "8a", 0.125, 0.125, 0.125], ["Ti", "8b", 0.125, 0.125, 0.625], ["S", "32h", 0.1278, 0.2746, 0.3206]], "relaxed_in": "r²SCAN+rVV10", "before_relaxation": {"source": "a calculated one from the Alexandria database", "space_group": "Fddd", "origin_choice": 2, "cell": {"a": 5.557, "b": 13.163, "c": 23.546}, "sites": [["K", "16g", 0.125, 0.125, 0.4471], ["Co", "8a", 0.125, 0.125, 0.125], ["Ti", "8b", 0.125, 0.125, 0.625], ["S", "32h", 0.124, 0.2768, 0.3222]]}}, "values": {"formation_energy_eV_per_atom": -1.312, "energy_above_hull_meV_per_atom": 13, "cohesive_energy_eV_per_atom": 4.32, "band_gap_eV": 1.21, "gap_is_direct": false, "least_direct_gap_eV": 1.25, "density_g_per_cm3": 2.56, "volume_Å3_per_atom": 25.43, "magnetic_order": "antiferromagnetic", "kind_of_order_is_decided_in_this_method": true, "net_moment_μB_per_formula_unit": 0.0, "dimensions_of_bonding": 3, "is_polar": false, "nearest_neighbours_Å": {"Ti–S": 2.26, "Co–S": 2.27, "K–S": 3.39}, "neighbours": {"K": "8 S at 3.39 to 3.46 Å", "Co": "4 S at 2.27 Å and 2 Ti at 2.78 Å [CoS₄ tetrahedron, angles 104 to 114°]", "Ti": "4 S at 2.26 Å and 2 Co at 2.78 Å [TiS₄ tetrahedron, angles 105 to 113°]", "S": "1 Ti at 2.26 Å, 1 Co at 2.27 Å (Ti–S–Co 76°) and 4 K at 3.39 to 3.46 Å"}, "shortest_distances_of_other_pairs_Å": {"K–Co": 3.86, "K–Ti": 3.86}, "lowest_mixture_of_other_formulas": [{"formula": "K2TiS3", "space_group": "C2/c", "share_of_atoms": 0.75, "formation_energy_eV_per_atom": -1.601, "structure_is_from": "the Materials Project"}, {"formula": "CoS", "space_group": "F-43m", "share_of_atoms": 0.25, "formation_energy_eV_per_atom": -0.494, "structure_is_from": "our own calculations"}], "energy_above_that_mixture_meV_per_atom": 13}, "notes_on_the_results": {"notes": ["Through its 4 S, Co shares edges with 2 Ti. Through its 4 S, Ti shares edges with 2 Co. That count leaves out K.", "The formation energy is relative to bcc K, ferromagnetic fcc Co (lower in r²SCAN+rVV10 than its usual form), ω-Ti (lower in r²SCAN+rVV10 than its usual form) and orthorhombic S₈."], "on_the_method": {"known_error": "On compounds with a large volume per atom in our tests, it missed measured formation enthalpies by 0.06 eV per atom and volumes by 1.7% on average. Its competing phases and elements may have used any of our builds. Put on one zero, their energies agreed within 0.13 meV per atom in nine of ten, but about one magnetic run in fifty ended in another state."}}, "run_times": {"relaxation_and_ground_state": ["The learned potential PET-OMat, first guess at the structure, which DFT may not use (16 atoms): 16 s on 4 vCPUs (AMD EPYC).", "r²SCAN+rVV10 single point, 5 runs (16 atoms): from 10 s (20 k-points, spin-polarised, light settings) to 23 s (20 k-points, spin-polarised) on 4 vCPUs (Intel Xeon), summing to 82 s.", "r²SCAN+rVV10 single point, 6 runs (spin-polarised): from 15 s (16 atoms, 160 k-points) to 42 s (32 atoms, 80 k-points) on 16 vCPUs, summing to 2.2 min.", "r²SCAN+rVV10 relaxation (16 atoms, 20 k-points, spin-polarised, 6 steps): 17 s on 16 vCPUs (Intel Xeon).", "r²SCAN+rVV10 single point with band energies, 2 runs (32 atoms, 80 k-points, spin-polarised): 45 s (bands at 35 k-points) and 52 s (bands at 21 k-points) on 16 vCPUs.", "Together these used 72 vCPU-minutes."]}}